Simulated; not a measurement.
{"molecule": "GeH(GeH3)", "what": "The cross section and rate for the ionisation of (germyl)hydridogermanium by electrons, with its polarisability, in the gas", "formula": "H4Ge2", "ligands": {"GeH3": "germyl"}, "about": "Each species is calculated as one molecule in vacuum, in its lowest form found. Molecules are chosen to fill series, and some have never been made.", "series": ["The ions of GeHX, in the gas", "The ions of GeHₙ(GeH3), in the gas"], "method": {"structure": "The lowest form found of the neutral, a singlet, from starts that the learned potential OrbMol-v2 proposed. It was relaxed in ωB97X-D3(BJ), in PySCF.", "cross_section": "The binary-encounter-Bethe (BEB) model of Kim and Rudd (Phys. Rev. A 50, 3954), a formula with no fitted constant, on the binding and kinetic energies of Hartree–Fock orbitals from PySCF 2.15.1. Those are in def2-TZVP. The level with the largest share (95%) of the orbital that ωB97X-D3(BJ)'s ion lacks is moved to ωB97M-V's vertical ionisation energy, as is any that lies above that, and the others keep Hartree–Fock's energies, which are often too deep. The rates depend strongly on those levels, so they're rougher than the peak. It's the total over all the ions that a collision gives, but leaves out excitation followed by autoionisation. Orbitals of like energies are listed together. Atoms beyond Ne have that basis uncontracted, and SBKJC core potentials, after Huo and Kim (Chem. Phys. Lett. 319, 576). Ionisation from those cores is left out.", "on_G₀W₀'s_levels": "The same sum, on ωB97X-D3(BJ)'s orbitals in that basis, with their binding energies from PySCF's G₀W₀ (density-fitted, by analytic continuation), and with no level moved. Each estimates a band of the photoelectron spectrum, without spin–orbit coupling, though beyond about 20 eV a real band often breaks up into satellites. Levels that DFT puts deeper than 40 eV only keep DFT's energies, and are marked so. A level's make-up is Löwdin's, in the free atoms' orbitals.", "dipole_and_polarisability": "ωB97M-V without its VV10 term, in PySCF, with all electrons in x2c-TZVPPall and diffuse functions. The polarisability is the electronic part alone, from the dipole in small static fields."}, "checks_against_measurements": ["On 13 measured peak cross sections of main-group molecules (etchants, CO2 and halides of Si, Ga, Ge and Sn), BEB on Hartree–Fock's levels is off by a mean of 1.54 Å² (20.6%), and it misses the limits that were set beforehand (20% in values, 50% in their differences, and 85% of those with the right sign). Its mean signed error is -9.8%, and its largest is 3.71 Å². Its differences between related molecules are 38% off, and 10 of the 11 that are clearly not zero have the right sign. On those 13, BEB on G₀W₀'s levels is off by 22.7%, and misses the limits too. On 7 more (alcohols, oxides of nitrogen and C2H2), which are too few to judge, the two are off by 12.5% and 20.6%, or 16.1% and 19.5% with a rough value for SiMe4.", "The rates, and the cross sections away from the peak, aren't checked.", "On 240 measured photoelectron bands up to 20 eV, of 50 small closed-shell molecules with no metal (matched in order), G₀W₀ is off by a mean of 0.24 eV (1.6%) and at most 1.0 eV, which passes the limit of 3% that was set beforehand. On 58 measured first bands of closed shells, many with heavy atoms, G₀W₀ is off by a mean of 0.15 eV (1.3%) and at most 0.5 eV, which passes the limit of 3% that was set beforehand. Radicals' aren't checked.", "On 16 measured polarisabilities (of hydrides, halides, three metallocenes and OsO4), ωB97M-V is off by a mean of 0.31 Å³ (3.6%), which passes the limit of 6% that was set beforehand, as do its trends. It had no case like this one, so this counts as unchecked."], "vertical_ionisation_energy_eV": {"ωB97M-V": 8.7, "PBE0-D3(BJ)": 8.67, "r²SCAN-D4": 8.67, "B2GP-PLYP-D3(BJ)": 8.69, "CCSD(T)": 8.82}, "Hartree–Fock_orbitals_[binding_eV,kinetic_eV,electrons]": [[8.7, 11.5, 2, "moved to the ionisation energy"], [10.8, 13.0, 2], [12.7, 13.2, 4], [17.4, 9.9, 2], [20.5, 7.6, 2]], "BEB_cross_section_Å²": {"10 eV": 0.407, "12 eV": 1.2, "15 eV": 2.9, "20 eV": 5.28, "30 eV": 8.09, "50 eV": 9.44, "70 eV": 9.18, "100 eV": 8.3, "200 eV": 5.93, "500 eV": 3.21, "1000 eV": 1.88}, "its_peak": {"eV": 52, "Å²": 9.45}, "BEB_rate_coefficient_for_Maxwellian_electrons_m³_per_s": {"kT = 2 eV": {"value": 6e-16, "with_the_methods'_highest_and_lowest_ionisation_energies": [5.7e-16, 6.1e-16]}, "kT = 3 eV": {"value": 3.9e-15, "with_the_methods'_highest_and_lowest_ionisation_energies": [3.7e-15, 4e-15]}, "kT = 5 eV": {"value": 2e-14, "with_the_methods'_highest_and_lowest_ionisation_energies": [2e-14, 2.1e-14]}, "kT = 10 eV": {"value": 8.6e-14, "with_the_methods'_highest_and_lowest_ionisation_energies": [8.5e-14, 8.7e-14]}}, "on_G₀W₀'s_levels": {"G₀W₀_levels_[binding_eV,kinetic_eV,electrons,make-up]": [[8.8, 11.8, 2, "75% Ge 4p"], [10.6, 13.4, 2, "51% Ge 4p, 41% H 1s"], [12.1, 13.2, 4, "54% H 1s, 43% Ge 4p"], [16.3, 10.0, 2, "54% Ge 4s, 32% H 1s"], [18.5, 7.6, 2, "65% Ge 4s, 29% H 1s"]], "BEB_cross_section_Å²": {"10 eV": 0.361, "12 eV": 1.18, "15 eV": 3.08, "20 eV": 5.68, "30 eV": 8.64, "50 eV": 9.98, "70 eV": 9.67, "100 eV": 8.72, "200 eV": 6.2, "500 eV": 3.34, "1000 eV": 1.96}, "its_peak": {"eV": 52, "Å²": 9.99}, "BEB_rate_coefficient_for_Maxwellian_electrons_m³_per_s": {"kT = 2 eV": 6.1e-16, "kT = 3 eV": 4.1e-15, "kT = 5 eV": 2.2e-14, "kT = 10 eV": 9.2e-14}, "agreement": "Its first level, at 8.80 eV, is 1% above ωB97M-V's vertical ionisation energy. Its peak is 6% above that on Hartree–Fock's levels, and its rate at kT = 3 eV is 4% above theirs."}, "in_ωB97M-V": {"dipole_moment_D": 0.77, "mean_polarisability_Å³": 11.1}, "atoms_in_ωB97X-D3(BJ)_Å": "Ge 0.000 0.000 0.000; H -1.456 -0.182 -0.605; Ge -1.024 0.583 2.166; H -0.003 0.917 3.267; H -1.881 -0.594 2.669; H -1.958 1.796 2.011", "run_times": ["ωB97X-D3(BJ) relaxations of a neutral species, with its vibrations, and its single points in four functionals and with spin–orbit coupling, and its ions at that structure, its Hartree–Fock orbitals and its dipole in small fields, in PySCF (6 atoms): 256 s on 4 vCPUs (AMD EPYC).", "ωB97X-D3(BJ) single points of a neutral and its cation, with the neutral's Hartree–Fock orbitals and G0W0 levels, in PySCF (6 atoms): 35 s on 4 vCPUs (Intel Xeon)."]}